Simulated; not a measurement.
{"formula": "Ni5Pd5Pt2", "space_group": "C2/m", "property": "magnetocrystalline anisotropy and orbital moments", "method": {"name": "r²SCAN with spin–orbit coupling, in the projected form, by second variation, summed by tetrahedra, without the spins' canting", "program": "dft", "known_error": "On 20 ferromagnetic metals in our tests, given their measured structures and orders, it had the measured easy direction for 16 and the anisotropy constant within a factor of two for 10, but another order can reverse its sign. r²SCAN has no unique form for spins that can tilt. On 60 random magnets with small cells, in the DFT code but with smearing, older PAW data and coarser k-meshes, the spin–orbit part in its multicollinear form, which we trust less, differed from the projected form's by a median of 21%, and had the other sign for 6."}, "notes": ["The anisotropy field is 2K/M, the magnetic hardness is √(K/μ₀M²), and the bound on the energy product is for a coercivity as large as that field.", "With so heavy an element, second variation can be a third off a self-consistent result.", "The anisotropy is for 0 K, and includes the dipolar energy. We haven't tested the orbital moments against measurements.", "An element's sites are numbered as they come in the structure.", "The remaining notes are on the crystal's structure and ground state.", "r²SCAN can give a metal moments that are too large, or that the real one lacks, and can choose the wrong order."], "values": {"anisotropy_constant_MJ_per_m3": 3.04, "anisotropy_energy_meV_per_magnetic_atom": 0.61, "easy_axis": "[1 0 0.91]", "hard_axis": "b", "direction_is_clear_of_the_k_point_error": true, "anisotropy_field_T": 15, "magnetic_hardness_parameter": 3.9, "bound_on_the_energy_product_kJ_per_m3": 50, "spin_magnetisation_T": 0.5, "orbital_moments_μB": {"spins along [1 0 0.91]": {"Ni1": 0.038, "Ni2": 0.064, "Ni3": 0.063, "Pd1": 0.013, "Pd2": 0.017, "Pd3": 0.027, "Pt": 0.14}, "spins along [−0.24 0 1]": {"Ni1": 0.06, "Ni2": 0.057, "Ni3": 0.037, "Pd1": 0.044, "Pd2": 0.021, "Pd3": 0.021, "Pt": 0.138}}}, "structure": {"cell": {"a": 11.546, "b": 3.646, "c": 8.562, "beta": 117.02}, "sites": [["Ni", "2a", 0, 0, 0], ["Ni", "4i", 0.0776, 0, 0.7469], ["Ni", "4i", 0.1712, 0, 0.5005], ["Pd", "2d", 0, 0.5, 0.5], ["Pd", "4i", 0.2565, 0, 0.2572], ["Pd", "4i", 0.3397, 0, 0.005], ["Pt", "4i", 0.4154, 0, 0.7422]], "relaxed_in": "r²SCAN", "starting_structure": "a calculated one from the Alexandria database"}, "ground_state": {"method": "r²SCAN", "program": "dft", "energy_above_hull_meV_per_atom": 43, "magnetic_order": "ferromagnetic"}, "notes_on_the_results": {"notes": ["Spin–orbit coupling is added to the collinear state by second variation. In r²SCAN the spin moments within atomic spheres are Ni1 0.99, Ni2 1.03, Ni3 1.02, Pd1 0.34, Pd2 0.29, Pd3 0.29, Pt 0.41 μB. The magnetic atoms are taken to be those of Ni1, Ni2 and Ni3.", "The easiest direction is [1 0 0.91]. Spins along [−0.24 0 1] cost 0.61 meV per magnetic atom more, and along b, the hardest, 0.83. The barrier between the first two is K = 3.04 MJ/m³, to within about 0.13 from the k-points and how they are summed.", "In meV per magnetic atom, the energy along [−0.24 0 1] less that along [1 0 0.91] is made of +0.60 from spin–orbit coupling in second variation with smearing, +0.01 from removing the smearing and +0.00 from the dipolar fields between the atoms (without a sample's shape). Half the change in each element's spin–orbit energy is Ni −0.11, Pd +0.19, Pt +0.43. That splits what two elements cause together equally between them, and would add up to the first part if second order were exact.", "Orbital moments are means over a site's atoms, projected on orthogonalised (Löwdin) atomic orbitals, in second variation, and positive where parallel to the atom's spin.", "The dipolar part is summed over the spin density of the run without spin–orbit coupling. It leaves out each atom's field on itself, taking an atom to be all the points that lie nearest to it.", "In its projected form, r²SCAN sees the spin density only along the direction that is being tested, so a tilt of the spins away from that direction has no exchange field. Symmetry lets the spins cant when they lie along some of these directions. The projected form leaves out the energy of that canting, which can exceed the whole anisotropy, and reverse its sign.", "By the DFT code's own check, the state without spin–orbit coupling may be unstable. No lower one was sought, and it could have another anisotropy.", "The finest k-mesh has 2,304 points. The directions' energies are summed on it by tetrahedra, which have no smearing but converge more slowly with the k-mesh. The density, the spin and orbital moments and the elements' shares have a Gaussian smearing of 0.1 eV. The PAW data and the cutoff, of 627 eV, are the defaults of the DFT code."]}, "run_times": {"this_property": ["r²SCAN single point (12 atoms, 288 k-points, spin-polarised): 67 s on 8 vCPUs (Intel Xeon).", "NumPy and SciPy, dipolar sum over the spin density: 4 s on 8 vCPUs (Intel Xeon).", "r²SCAN single point with force-theorem magnetic anisotropy, continued from the converged state (12 atoms, 288 k-points, 2,304-point k-mesh for the non-self-consistent bands, spin-polarised): 7.0 min on 8 vCPUs (Intel Xeon).", "Together these used 65 vCPU-minutes."]}}